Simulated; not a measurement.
{"formula": "ReB2", "space_group": "P6_3/mmc", "property": "relaxed structure and ground state", "method": {"name": "r²SCAN", "program": "VASP 6.6.1", "in_general": "The crystal is relaxed with density functional theory in VASP, a plane-wave PAW code, using r²SCAN, a meta-GGA functional, with spin. DFT starts from a learned potential's guess (PET-MAD or PET-OMat) where that lies near the starting structure, and from the starting structure too where the guess goes far. A few collinear magnetic orders are tried wherever a moment survives, and the relaxation keeps the starting symmetry unless such an order lowers it. All this is at 0 K, for perfectly ordered crystals, without zero-point energy, spin–orbit coupling, a Hubbard U or long-range dispersion forces. VASP gives the energies, forces and stresses, and our own optimiser moves the atoms and the cell, with the stress corrected for the finite cutoff."}, "structure": {"cell": {"a": 2.902, "c": 7.461}, "sites": [["Re", "2c", "1/3", "2/3", 0.25], ["B", "4f", "1/3", "2/3", 0.5482]], "relaxed_in": "r²SCAN", "starting_structure": "a measured one from the Crystallography Open Database", "before_relaxation": {"space_group": "P6_3/mmc", "cell": {"a": 2.9, "c": 7.478}, "sites": [["Re", "2c", "1/3", "2/3", 0.25], ["B", "4f", "1/3", "2/3", 0.548]]}}, "values": {"volume_Å3_per_atom": 9.07, "density_g_per_cm3": 12.68, "formation_energy_eV_per_atom": -0.459, "cohesive_energy_eV_per_atom": 7.03, "band_gap_eV": 0.0, "magnetic_order": "none"}, "measured": ["Measured at an unlisted temperature: a = 2.900 Å and c = 7.478 Å (Acta Crystallographica, 1962; COD 2310090). The relaxed volume is 0.1% smaller. In the measured cell, the relaxed fractional coordinates put every atom within 0.01 Å of its measured place."], "notes_on_the_results": {"notes": ["Relaxed ReB₂: space group P6_3/mmc, 6 atoms in the primitive cell, 9.07 Å³ per atom, 12.68 g/cm³", "Neighbours: Re has 8 B (2 at 2.22 and 6 at 2.25 Å) and 6 Re at 2.90 Å. B has 3 B at 1.82 Å and 4 Re (1 at 2.22 and 3 at 2.25 Å).", "Formation energy: −0.459 eV per atom, from hcp Re (space group P6_3/mmc) and α-rhombohedral B (space group R-3m).", "Cohesive energy: 7.03 eV per atom, from free atoms. The elements' own are Re 7.39, B 6.16.", "Magnetism: no moments. No lower state came from starting with parallel spins.", "Band gap (r²SCAN): none, so it is a metal. The density of states at the Fermi level, averaged over about 0.1 eV, is 0.20 per eV per atom."]}, "run_times": {"this_calculation": ["VASP, r²SCAN single point, 4 runs (6 atoms): from 29 s (605 k-points, light settings) to 75 s (605 k-points, spin-polarised, light settings) on 4 vCPUs (AMD EPYC), summing to 3.4 min.", "The learned potential PET-OMat, finite-difference Hessian to precondition DFT's relaxation (6 atoms): 10 s on 4 vCPUs (AMD EPYC).", "VASP, r²SCAN relaxation (6 atoms, 400 k-points, 2 steps): 69 s on 4 vCPUs (AMD EPYC).", "VASP, r²SCAN single point with band energies (6 atoms, 1,176 k-points, bands at 162 k-points): 1.9 min on 4 vCPUs (AMD EPYC).", "Together these used 26 vCPU-minutes."]}}